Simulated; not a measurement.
{"formula": "UNI", "space_group": "P4/nmm", "property": "magnetic ground state among collinear orders", "method": {"name": "r²SCAN+rVV10", "program": "dft", "known_error": "On compounds of Ce, Yb and the actinides in our tests, it told rightly whether a magnet has a net moment or is an antiferromagnet in 29 of 41, and gave moments to 30 of 43 that have no magnetic order."}, "notes": ["The moments are spins alone, and a site's is that within a sphere whose radius is about 0.4 of its atom's shortest bond.", "The values with spin–orbit coupling rest on a further run, with no atom moved and the spins started along c. All the others leave it out.", "The polarisation is averaged over about 0.1 eV.", "A partly filled 5f shell has several states in r²SCAN, and a calculation can end in one that is up to 0.1 eV per atom above the lowest, with another gap and another ranking of the magnetic orders. In our tests against measurement, r²SCAN bound U₂N₃ too strongly, by 0.12 to 0.15 eV per atom, though it had UN's formation energy right.", "The moments on uranium are the spins alone, without the orbital moment, which opposes the spin and is usually as large or larger. The real moments on uranium, and their order, may be quite different, or they may vanish.", "r²SCAN+rVV10 can give a metal moments that are too large, or that the real one lacks, and can choose the wrong order."], "caution": "Some of these results are doubtful; see the notes after them.", "structure": {"origin_choice": 2, "cell": {"a": 3.909, "c": 9.418}, "sites": [["U", "2c", 0.25, 0.25, 0.1218], ["N", "2a", 0.75, 0.25, 0], ["I", "2c", 0.25, 0.25, 0.669]], "relaxed_in": "r²SCAN+rVV10", "starting_structure": "a measured one from the Crystallography Open Database"}, "values": {"magnetic_order": "ferromagnetic", "kind_of_order_is_decided_in_this_method": false, "net_moment_μB_per_formula_unit": 2.0, "magnetisation_T": 0.32, "site_moments_μB": {"U": 1.61, "N": -0.13}, "spin_polarisation_at_fermi_level_percent": 100, "whole_band_gap_of_the_insulating_spin_eV": 2.84, "with_spin_orbit": {"sizes_of_spin_moments_μB": {"U": 1.49}, "net_spin_moment_μB_per_formula_unit": 1.87}, "without_it_on_the_same_k_points": {"sizes_of_spin_moments_μB": {"U": 1.61}, "net_spin_moment_μB_per_formula_unit": 2.0}, "list_of_orders": [{"order": "parallel spins", "energy_meV_per_magnetic_atom": 0}, {"order": "spins opposed in none of the U–U pairs at 3.59 Å and all at 7.64 Å", "energy_meV_per_magnetic_atom": 0.2}, {"order": "spins opposed in 1/4 of the U–U pairs at 3.59 Å and 1/4 at 7.64 Å", "energy_meV_per_magnetic_atom": 15.6}, {"order": "spins opposed in 1/4 of the U–U pairs at 3.59 Å and 3/4 at 7.64 Å", "energy_meV_per_magnetic_atom": 29}, {"order": "spins opposed in all of the U–U pairs at 3.59 Å and none at 7.64 Å", "energy_meV_per_magnetic_atom": 87}]}, "ground_state": {"method": "r²SCAN+rVV10", "program": "dft", "energy_above_hull_meV_per_atom": 0}, "notes_on_the_results": {"notes": ["By their coarse meshes of k-points, the list's energies can be several meV off.", "The magnetic order is undecided, since the lowest states are too close to rank with confidence. One of them has opposed spins and no net moment, and the values are for another.", "This is the lowest state found from nine collinear starts. The list's distances and energies, per U, are from rougher runs with fewer k-points, on the structure relaxed from parallel spins. With the full k-points, and relaxed only where that promised a gain, the best other state lies 0.2 meV per U higher. The list leaves out further states, from +74 up.", "It is a half-metal, with its gap in the minority spin. r²SCAN puts the filled 5f levels of uranium too high and the empty ones too low, which can close a gap, and then makes its magnetic order and spin polarisation unreliable. Such salts are usually insulators, so the real crystal may well have a gap.", "Spin–orbit coupling takes the ground state's density of states at the Fermi level from 0.48 to 0.37 per eV per atom."]}}